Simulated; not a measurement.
{"formula": "CrAu3", "space_group": "Pmmn", "property": "Bader charges", "method": {"name": "r²SCAN, with Bader's analysis of the density", "program": "our DFT code", "known_error": "In our tests on over 100 crystals, our DFT code's and VASP's mean charges of an element differed by 0.01 e in the median, and by about 0.3 e at most, in perchlorates, where our DFT code's match a calculation with all the electrons."}, "notes": ["A Bader charge is not an oxidation state: in a salt it's usually smaller, and in an alloy it also counts how the atoms share the space.", "Our own script averages the atoms' charges, and gives any maximum of the density on a bond between two like atoms of a non-metal or metalloid to those atoms.", "Electrons between the atoms, as in an electride, count as an atom's unless the density has a maximum there.", "The values leave out spin–orbit coupling.", "The remaining notes are on the crystal's structure and ground state.", "r²SCAN puts the magnetic metals Cr, Fe and Co too low in energy beside many of their compounds, so one that has been made can seem unstable, most of all where that element is among its competing phases.", "r²SCAN can give a metal moments that are too large, or that the real one lacks, and can choose the wrong order."], "caution": "The crystal's structure or ground state is in some doubt; see the notes after the results.", "structure": {"origin_choice": 2, "cell": {"a": 4.799, "b": 5.731, "c": 4.95}, "sites": [["Cr", "2a", 0.25, 0.25, 0.1674], ["Au", "2b", 0.25, 0.75, 0.1609], ["Au", "4e", 0.25, 0.4995, 0.6687]], "relaxed_in": "r²SCAN", "starting_structure": "a calculated one from the Alexandria database"}, "values": {"mean_charges_e": {"Cr": 1.04, "Au": -0.35}, "mean_basin_volumes_Å3": {"Cr": 11.2, "Au": 18.9}}, "ground_state": {"method": "r²SCAN", "program": "our DFT code", "energy_above_hull_meV_per_atom": 6, "magnetic_order": "antiferromagnetic"}, "notes_on_the_results": {"notes": ["The remaining notes are on the crystal's structure and ground state.", "In its magnetic order, a distortion shifts atoms by up to 0.01 Å, which is averaged out in the structure that is given."]}, "run_times": {"this_property": ["Our DFT code, r²SCAN single point with Bader charges (16 atoms, 336 k-points, spin-polarised): 1.7 min on 16 vCPUs (Intel Xeon)."]}}